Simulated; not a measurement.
{"formula": "Sr6ScGa(BO3)6", "space_group": "R-3", "property": "Bader charges", "method": {"name": "r²SCAN, with Bader's analysis of the density", "program": "our DFT code", "known_error": "In our tests on over 100 crystals, our DFT code's and VASP's mean charges of an element differed by 0.01 e in the median, and by about 0.3 e at most, in perchlorates, where our DFT code's match a calculation with all the electrons."}, "notes": ["A Bader charge is not an oxidation state: in a salt it's usually smaller, and in an alloy it also counts how the atoms share the space.", "Our own script averages the atoms' charges, and gives any maximum of the density on a bond between two like atoms of a non-metal or metalloid to those atoms.", "The remaining notes are on the crystal's structure and ground state.", "The gap in r²SCAN is typically 20 to 30% too narrow, by our tests."], "structure": {"cell": {"a": 12.069, "c": 9.051}, "sites": [["Sr", "18f", 0.0404, 0.4721, 0.3053], ["Sc", "3a", 0, 0, 0], ["Ga", "3b", 0, 0, 0.5], ["B", "18f", 0.0559, 0.1883, 0.2367], ["O", "18f", 0.0091, 0.264, 0.188], ["O", "18f", 0.0292, 0.8766, 0.1428], ["O", "18f", 0.0463, 0.157, 0.3853]], "relaxed_in": "r²SCAN", "starting_structure": "a calculated one from the Materials Cloud three-dimensional crystals database, as copied in the data set Massive Atomic Diversity"}, "values": {"mean_charges_e": {"Sr": 1.65, "Sc": 2.16, "Ga": 2.05, "B": 2.4, "O": -1.58}, "mean_basin_volumes_Å3": {"Sr": 16.1, "Sc": 8.4, "Ga": 6.8, "B": 1.5, "O": 14.4}}, "ground_state": {"method": "r²SCAN", "program": "our DFT code", "energy_above_hull_meV_per_atom": 0, "magnetic_order": "none"}, "run_times": {"this_property": ["Our DFT code, r²SCAN single point with Bader charges (32 atoms, 100 k-points): 18 s on 16 vCPUs (AMD EPYC)."]}}